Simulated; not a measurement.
{"formula": "Pt2Cu2P", "space_group": "Ccc2", "property": "electric field gradients and quadrupole couplings", "method": {"name": "r²SCAN", "program": "dft", "known_error": "In our tests on 74 crystals, 83 quadrupole couplings of various elements lay typically 10% from the measured ones, and within 25% four times in five, though small ones can be far off."}, "notes": ["The gradients are for atoms at rest. Vzz is the tensor's principal value of largest size. A coupling is the size of eQVzz/h, for the isotope's tabulated quadrupole moment Q (Stone, IAEA, INDC(NDS)-0833, 2021).", "Spin–orbit coupling is left out, which can move the gradients at and beside Pt. In our tests it moved some heavy elements' by next to nothing, and Bi's in Bi₂Se₃ by over half."], "caution": "Some of these results are doubtful; see the notes after them.", "structure": {"cell": {"a": 7.06, "b": 7.116, "c": 5.496}, "sites": [["Pt", "8d", 0.2069, 0.0503, 0], ["Cu", "8d", 0.0471, 0.3008, 0.3232], ["P", "4c", 0.25, 0.25, 0.6595]], "relaxed_in": "r²SCAN", "starting_structure": "a calculated one from the Alexandria database"}, "values": {"sites": {"Pt": {"Vzz_1e21_V_per_m2": null}, "Cu": {"Vzz_1e21_V_per_m2": 4.02, "asymmetry": 0.5, "Vzz_axis": "towards a neighbouring P", "isotope": "63Cu", "quadrupole_coupling_size_MHz": 21.4, "highest_NQR_line_MHz": 11.1}, "P": {"Vzz_1e21_V_per_m2": -1.5, "asymmetry": 0.25}}}, "ground_state": {"method": "r²SCAN", "program": "dft", "energy_above_hull_meV_per_atom": 97, "magnetic_order": "none"}, "notes_on_the_results": {"notes": ["In 10²¹ V/m², Vzz comes out as +4.93 (asymmetry 0.80) at Pt. That isn't given as a value, since it's what is left of large parts that cancel, on which our codes have disagreed.", "By Löwdin's projections, Cu's d orbitals hold 9.74 electrons, and dxy + dx²−y² − (dxz + dyz)/2 − dz² is +0.10, with z along the axis of Vzz. These counts move charge from anions to cations, so they compare only between sites with like neighbours, and to about 0.03 electron. A positive imbalance makes Vzz more positive, but uneven p orbitals, which aren't counted, often outweigh it.", "At P, a coarser mesh of k-points may change the gradient by up to a quarter, or by 0.04 × 10²¹ V/m² where it is small.", "Where the asymmetry is near 1, Vzz's sign and axis say little."]}, "run_times": {"this_property": ["r²SCAN single point with electric field gradients, 2 runs (10 atoms): 36 s (1,296 k-points) and 83 s (2,816 k-points) on 16 vCPUs (Intel Xeon).", "r²SCAN single point (10 atoms, 600 k-points): 1.8 min on 4 vCPUs (Intel Xeon).", "Together these used 39 vCPU-minutes."]}}